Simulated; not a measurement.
{"material": "amorphous Ni₄₄P₂₅Pt₁₆Au₁₅", "nominal_atomic_percent": {"Au": 15.0, "Ni": 44.0, "P": 25.0, "Pt": 16.0}, "how_its_cells_were_made": "The learned potential PET-MAD-S 1.6 cooled 6 melts of about 100 atoms (starting temperature 1600 to 1800 K) at 18 to 20 K/ps, with its pressure corrected to DFT's, to 45% of their starting temperature, and then to 300 K in a few ps. VASP, in r²SCAN at one k-point, without spin, then relaxed each glass's atoms and volume at 0 K. So fast a quench leaves more disorder than a real glass has, and the composition may really crystallise or unmix.", "cell": "Number 1 of 6. One cell's values scatter about the glass's.", "atoms_in_the_cell": {"Au": 15, "Ni": 44, "P": 25, "Pt": 16}, "structure": {"method": "A learned potential's quench, relaxed in r²SCAN by VASP.", "cubic_cell_side_angstrom": 11.007, "positions_angstrom": {"Au": [[4.29, 2.56, 3.67], [7.17, 5.08, 8.83], [1.49, 8.93, 0.84], [5.2, 1.86, 1.13], [4.18, 10.28, 0.92], [8.75, 1.29, 9.12], [6.71, 2.72, 7.55], [3.42, 7.5, 10.57], [10.58, 10.68, 7.65], [4.31, 5.6, 8.73], [6.48, 0.05, 10.03], [0.67, 4.43, 2.5], [8.67, 5.96, 6.72], [8.99, 10.1, 10.88], [4.01, 3.01, 6.73]], "Ni": [[2.29, 7.59, 5.61], [4.84, 4.61, 0.55], [6.2, 7.1, 2.72], [8.22, 8.04, 1.43], [9.23, 3.72, 10.12], [7.14, 5.84, 0.39], [1.43, 9.53, 9.11], [9.86, 10.66, 4.58], [6.96, 9.8, 5.14], [1.66, 6.88, 3.07], [10.41, 1.22, 0.21], [0.58, 8.88, 4.16], [6.77, 7.73, 7.08], [1.1, 5.82, 10.12], [0.45, 8.41, 6.83], [7.02, 2.37, 3.01], [2.76, 3.01, 1.46], [0.74, 3.36, 10.82], [10.14, 6.91, 2.79], [10.54, 10.17, 1.99], [4.2, 6.77, 4.33], [9.13, 4.23, 3.12], [7.45, 5.71, 4.45], [8.25, 3.03, 5.07], [5.87, 0.13, 3.12], [4.56, 8.92, 6.47], [5.01, 3.22, 9.53], [9.77, 5.93, 9.16], [2.93, 7.8, 8.09], [5.01, 8.99, 3.92], [2.95, 4.76, 3.62], [2.63, 5.61, 1.09], [6.1, 1.63, 5.27], [10.37, 7.79, 10.77], [8.1, 10.4, 2.42], [6.37, 4.62, 2.46], [3.89, 7.86, 2.01], [3.48, 0.43, 6.84], [1.32, 10.97, 5.65], [5.98, 10.91, 7.27], [10.67, 1.93, 5.68], [9.7, 5.49, 0.83], [0.28, 1.92, 8.63], [2.18, 3.5, 8.64]], "P": [[6.27, 3.82, 4.55], [8.14, 6.02, 2.37], [7.89, 9.66, 7.11], [4.41, 5.73, 2.36], [0.73, 0.08, 3.5], [9.39, 8.85, 3.28], [6.21, 7.49, 5.0], [9.91, 3.25, 1.14], [6.72, 3.74, 10.87], [5.13, 7.95, 8.54], [1.09, 0.47, 10.04], [3.13, 5.51, 5.74], [0.06, 4.17, 8.86], [2.39, 9.5, 6.93], [0.46, 7.53, 8.82], [7.92, 0.79, 4.12], [6.24, 9.22, 1.99], [1.62, 1.82, 6.86], [4.92, 10.8, 5.22], [10.14, 4.1, 5.22], [0.65, 6.64, 1.14], [2.81, 8.56, 3.77], [8.23, 7.33, 10.25], [2.99, 4.04, 10.57], [4.77, 1.26, 8.53]], "Pt": [[9.16, 8.34, 5.49], [8.39, 0.78, 6.43], [3.2, 10.87, 3.61], [6.15, 8.31, 10.71], [5.48, 5.31, 6.22], [7.92, 1.96, 0.69], [9.41, 3.42, 7.4], [10.97, 6.22, 5.1], [9.79, 1.66, 2.88], [3.14, 1.54, 10.22], [1.67, 0.61, 1.31], [1.42, 5.78, 7.51], [9.2, 8.34, 8.4], [4.05, 10.01, 9.08], [1.5, 3.82, 5.63], [1.6, 2.16, 3.58]]}}, "density": {"method": "The volume that VASP's r²SCAN gave after the learned potential's quench.", "known_error": "Against 31 measured amorphous metals it was 3% high on average, and its root-mean-square error in a change was 9%.", "g_per_cm3": 11.7}, "resistivity": {"method": "Calculated by the Kubo–Greenwood formula, in r²SCAN without spin, by our plane-wave PAW DFT code, at 500 eV on a shifted 3×3×3 mesh. The formula's delta function is broadened to a half-width of 0.1 eV at 1/e of its height. The conductivity is averaged over the axes. The structure is VASP's relaxed one, with no thermal motion, so the temperature enters only by the Fermi function. Spin–orbit coupling, localisation beyond the cell, and a real sample's impurities, voids and surfaces are left out.", "known_error": "It narrowly missed our bar on 93 measured amorphous metals with under 40% of Mn, Fe and Co. It was about 10% low on average, and the root-mean-square error of the logarithm was 26% (32% among films), against 53% for one constant. By a split made afterwards, the 71 that are based on transition metals give 21% against 28%, with 83% of clearly different pairs in the right order, where our bar is 85%. All ten that measure over 300 µΩ cm came out at 0.4 to 0.7 of that. Only one of the 93 held nitrogen, and none was a boride or phosphide of an early transition metal.", "at_300_k_microohm_cm": 167.0, "at_other_broadenings_microohm_cm": {"0.05 eV": 187.0, "0.2 eV": 155.0, "0.4 eV": 156.0}, "notes_on_the_results": {"cautions": ["Among the checked alloys that were calculated at 100 to 200 µΩ cm, one constant did as well as this method (22%), so a small difference from another such alloy may not be real."]}}, "density_of_states": {"method": "Our sums over the same levels, in r²SCAN without spin, by our plane-wave PAW DFT code, each broadened by exp(−x²/s²) with s = 0.15 eV, and counting both spins.", "known_error": "It wasn't checked against measurements. A measured Sommerfeld coefficient is larger than the bare one, by the electrons' coupling to vibrations and spins.", "at_the_fermi_level_per_ev_and_atom": 0.43}, "run_times": ["r²SCAN ground state and Kubo–Greenwood sums in our DFT code (100 atoms): 225 s on 16 vCPUs (AMD EPYC)."]}